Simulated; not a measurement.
{"formula": "Na2C2", "space_group": "Immm", "property": "electric field gradients and quadrupole couplings", "method": {"name": "r²SCAN", "program": "dft", "known_error": "In our tests on 74 crystals, 83 quadrupole couplings of various elements lay typically 10% from the measured ones, and within 25% four times in five, though small ones can be far off."}, "notes": ["The gradients are for atoms at rest. Vzz is the tensor's principal value of largest size. A coupling is the size of eQVzz/h, for the isotope's tabulated quadrupole moment Q (Stone, IAEA, INDC(NDS)-0833, 2021).", "The remaining notes are on the crystal's structure and ground state.", "The gap in r²SCAN is typically 20 to 30% too narrow, by our tests."], "structure": {"cell": {"a": 4.123, "b": 5.401, "c": 6.321}, "sites": [["Na", "4i", 0, 0, 0.2455], ["C", "4g", 0, 0.384, 0]], "relaxed_in": "r²SCAN", "starting_structure": "a measured one from the Crystallography Open Database"}, "values": {"sites": {"Na": {"Vzz_1e21_V_per_m2": -0.35, "asymmetry": 0.34, "Vzz_axis": "along c", "isotope": "23Na", "quadrupole_coupling_size_MHz": 0.883, "highest_NQR_line_MHz": 0.45}, "C": {"Vzz_1e21_V_per_m2": -6.7, "asymmetry": 0.02}}}, "ground_state": {"method": "r²SCAN", "program": "dft", "energy_above_hull_meV_per_atom": 114, "magnetic_order": "none"}, "run_times": {"this_property": ["r²SCAN single point with electric field gradients (4 atoms, 576 k-points): 4 s on 4 vCPUs (AMD EPYC)."]}}